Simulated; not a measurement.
{"formula": "C24H16Au2N8Pt", "space_group": "P-1", "property": "band gap", "method": {"name": "HSE06, without phonons or spin–orbit coupling, but for the values that name the coupling", "program": "dft", "known_error": ""}, "notes": ["The change that spin–orbit coupling makes to the gap is from HSE06 made self-consistent with it.", "Coordinates of k are in the reciprocal axes of the conventional cell."], "values": {"band_gap_eV": 2.59, "gap_type": "indirect", "valence_top_at": "zone-boundary point k = (0.5, 0.5, 0.5)", "conduction_bottom_at": "zone-boundary point k = (0, 0.5, 0.5)", "least_direct_gap_eV": 2.68, "least_direct_gap_at": "zone-boundary point k = (0.5, 0, 0)", "band_gap_with_spin_orbit_eV": 2.48, "least_direct_gap_with_spin_orbit_eV": 2.56}, "structure": {"cell": {"a": 6.924, "b": 9.207, "c": 9.148, "alpha": 75.03, "beta": 77.1, "gamma": 79.98}, "sites": [["Pt", "1a", 0, 0, 0], ["Au", "2i", 0.3429, 0.0211, 0.161], ["C", "2i", 0.0908, 0.3007, 0.7852], ["C", "2i", 0.1322, 0.3949, 0.6404], ["C", "2i", 0.1579, 0.0884, 0.6797], ["C", "2i", 0.1809, 0.3339, 0.5115], ["C", "2i", 0.1966, 0.1781, 0.532], ["C", "2i", 0.202, 0.924, 0.7178], ["C", "2i", 0.2485, 0.7162, 0.9206], ["C", "2i", 0.2621, 0.2427, 0.129], ["C", "2i", 0.2881, 0.8377, 0.6111], ["C", "2i", 0.3405, 0.6256, 0.8191], ["C", "2i", 0.3553, 0.6859, 0.6624], ["C", "2i", 0.3934, 0.7983, 0.2316], ["N", "2i", 0.0957, 0.1512, 0.8042], ["N", "2i", 0.1738, 0.8604, 0.8716], ["N", "2i", 0.1963, 0.3686, 0.1249], ["N", "2i", 0.4022, 0.669, 0.2874], ["H", "2i", 0.0564, 0.3452, 0.8876], ["H", "2i", 0.1249, 0.5148, 0.6315], ["H", "2i", 0.2128, 0.4053, 0.3966], ["H", "2i", 0.2372, 0.673, 0.0434], ["H", "2i", 0.2428, 0.1268, 0.4336], ["H", "2i", 0.3062, 0.8887, 0.4888], ["H", "2i", 0.3989, 0.5096, 0.8635], ["H", "2i", 0.423, 0.617, 0.5802]], "relaxed_in": "r²SCAN+rVV10", "starting_structure": "a measured one from the Crystallography Open Database"}, "ground_state": {"method": "r²SCAN+rVV10", "program": "dft", "energy_above_hull_meV_per_atom": 256, "band_gap_eV": 1.86, "band_gap_with_spin_orbit_eV": 1.76, "magnetic_order": "none"}, "run_times": {"this_property": ["HSE06 single point with band energies (51 atoms, 18 k-points, bands at 6 k-points): 37 s on 32 vCPUs (Intel Xeon).", "HSE06 single point (51 atoms, 8 k-points): 23 s on 16 vCPUs (Intel Xeon).", "HSE06+SOC single point (51 atoms, 8 k-points): 3.8 min on 16 vCPUs (Intel Xeon).", "Together these used 87 vCPU-minutes."]}}